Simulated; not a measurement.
{"formula": "Pb2MnO4", "space_group": "P-42_1c", "property": "a calculation that gave no result", "of": {"calculation": "magnetocrystalline anisotropy", "settings": {"functional": "r2SCAN", "self-consistent": false}}, "method": {"name": "magnetocrystalline anisotropy, for the crystal as relaxed in r²SCAN+U (U = 1.7 eV on Mn)", "program": "dft"}, "notes": ["The remaining notes are on the crystal's structure and ground state.", "In our tests on oxides, the gap in r²SCAN with a U missed measured ones by 0.5 eV on average, and was about as often too wide as too narrow.", "r²SCAN+U can choose the wrong magnetic order, or give one to a crystal that really has none."], "structure": {"cell": {"a": 12.909, "c": 5.135}, "sites": [["Pb", "8e", 0.0015, 0.3292, 0.2052], ["Pb", "8e", 0.0771, 0.124, 0.7551], ["Mn", "8e", 0.1969, 0.7735, 0.7629], ["O", "8e", 0.0614, 0.7746, 0.9006], ["O", "8e", 0.0862, 0.1889, 0.3444], ["O", "8e", 0.1443, 0.7228, 0.4357], ["O", "8e", 0.1733, 0.2579, 0.9227]], "relaxed_in": "r²SCAN+U (U = 1.7 eV on Mn)", "starting_structure": "a measured one from the Crystallography Open Database"}, "ground_state": {"method": "r²SCAN+U", "program": "dft", "energy_above_hull_meV_per_atom": 4, "magnetic_order": "antiferromagnetic"}, "notes_on_the_results": {"notes": ["The anisotropy is not settled, since the spins' response to spin–orbit coupling comes out unstable. An unstable response may be the method's fault, or the calculated collinear order may be no minimum."]}, "run_times": {"this_calculation": ["r²SCAN single point with force-theorem magnetic anisotropy, stopped by an error, 2 runs (112 atoms, 6 k-points, spin-polarised): 40 to 49 min each on 16 vCPUs (Intel Xeon).", "r²SCAN single point with force-theorem magnetic anisotropy, stopped by an error (112 atoms, 6 k-points, spin-polarised): 51 min on 32 vCPUs (Intel Xeon).", "Together these used 51 vCPU-hours."]}}